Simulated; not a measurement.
{"series": "W–N pairs in conductors", "what_changes": "the host", "about": "These values are gathered from the members' own records, and the series may have further members that aren't given here. A pair of members is compared in the methods that have both. The methods disagree on it if two put it in opposite orders, each by more than any stated margin, and it's otherwise too close to tell if one is within that margin. Signs are counted likewise. A percentage is null where the mean size is within the margin. Agreement between methods doesn't show that they're right.", "quantities": [{"quantity": "the greatest binding energy among the forms calculated, positive where the two attract, in eV", "methods_and_checks": [{"for": ["Al, with W (in place of Al) and N (between the sites)"], "about": "Plane-wave PAW DFT in VASP 6.6.1, at 0 K and with no zero-point energy, in one periodic supercell of the ideal crystal. The learned potential PET-MAD proposed starts, and r²SCAN relaxed them. PBEsol and RPBE are single points on those structures, scaled to each one's own volume, and might themselves prefer others. r²SCAN is corrected to a denser k-mesh, on which the other two ran self-consistently. All three share r²SCAN's correction for elastic images. Against five measured pairs of substitutional metals in Cu and Ag, r²SCAN's mean error is 0.03 eV (29%), and it missed our mark on their differences, so close members may be out of order. It binds six measured pairs with interstitial guests in Nb and Ta 8 to 80% too weakly, which met our mark for two interstitials, and missed it for an interstitial with a substitutional guest. Compounds haven't been checked. In three tests in Al and Cu, a larger cell moved r²SCAN's values by 0.001 to 0.08 eV (2 to 60%)."}, {"for": ["Cu, with W (in place of Cu) and N (between the sites)", "Mo, with W (in place of Mo) and N (between the sites)", "Ru, with W (in place of Ru) and N (between the sites)"], "about": "Plane-wave PAW DFT in VASP 6.6.1, at 0 K and with no zero-point energy, in one periodic supercell of the ideal crystal. The learned potential PET-MAD proposed starts, and r²SCAN relaxed them. PBEsol and RPBE are single points on those structures, scaled to each one's own volume, and might themselves prefer others. All three share r²SCAN's corrections for a denser k-mesh and for elastic images. Against five measured pairs of substitutional metals in Cu and Ag, r²SCAN's mean error is 0.03 eV (29%), and it missed our mark on their differences, so close members may be out of order. It binds six measured pairs with interstitial guests in Nb and Ta 8 to 80% too weakly, which met our mark for two interstitials, and missed it for an interstitial with a substitutional guest. Compounds haven't been checked. In three tests in Al and Cu, a larger cell moved r²SCAN's values by 0.001 to 0.08 eV (2 to 60%)."}], "members": [{"member": "Al, with W (in place of Al) and N (between the sites)", "note": "r²SCAN's are 4.29 Å apart. Its own record lists doubts.", "r²SCAN": 0.114, "PBEsol": 0.106, "RPBE": 0.097}, {"member": "Cu, with W (in place of Cu) and N (between the sites)", "note": "r²SCAN's are 1.86 Å apart.", "r²SCAN": 1.356, "PBEsol": 1.316, "RPBE": 1.413}, {"member": "Mo, with W (in place of Mo) and N (between the sites)", "note": "r²SCAN's are 4.85 Å apart.", "r²SCAN": 0.015, "PBEsol": 0.009, "RPBE": 0.013}, {"member": "Ru, with W (in place of Ru) and N (between the sites)", "note": "r²SCAN's are 2.02 Å apart. Its own record lists doubts.", "r²SCAN": 0.338, "PBEsol": 0.326, "RPBE": 0.309}], "agreement": {"margin": 0.02, "all methods": {"on_each_member's_sign": {"agree": 3, "disagree": 0, "too_close_to_tell": 1}, "on_each_pair's_order": {"agree": 6, "disagree": 0}}, "PBEsol against r²SCAN": {"on_each_member's_sign": {"agree": 3, "disagree": 0, "too_close_to_tell": 1}, "on_each_pair's_order": {"agree": 6, "disagree": 0}, "mean_difference": -0.0165, "mean_absolute_difference_as_percent_of_the_mean_size": 3.6, "mean_absolute_difference_in_changes_between_members_as_percent_of_their_mean_size": 2.5}, "RPBE against r²SCAN": {"on_each_member's_sign": {"agree": 3, "disagree": 0, "too_close_to_tell": 1}, "on_each_pair's_order": {"agree": 6, "disagree": 0}, "mean_difference": 0.00225, "mean_absolute_difference_as_percent_of_the_mean_size": 5.8, "mean_absolute_difference_in_changes_between_members_as_percent_of_their_mean_size": 6.4}}}, {"quantity": "the binding energy of the closest form calculated (r²SCAN's lowest of any within 0.15 Å of the least distance), positive where the two attract, in eV", "methods_and_checks": [{"for": ["Al, with W (in place of Al) and N (between the sites)"], "about": "Plane-wave PAW DFT in VASP 6.6.1, at 0 K and with no zero-point energy, in one periodic supercell of the ideal crystal. The learned potential PET-MAD proposed starts, and r²SCAN relaxed them. PBEsol and RPBE are single points on those structures, scaled to each one's own volume, and might themselves prefer others. r²SCAN is corrected to a denser k-mesh, on which the other two ran self-consistently. All three share r²SCAN's correction for elastic images. Against five measured pairs of substitutional metals in Cu and Ag, r²SCAN's mean error is 0.03 eV (29%), and it missed our mark on their differences, so close members may be out of order. It binds six measured pairs with interstitial guests in Nb and Ta 8 to 80% too weakly, which met our mark for two interstitials, and missed it for an interstitial with a substitutional guest. Compounds haven't been checked. In three tests in Al and Cu, a larger cell moved r²SCAN's values by 0.001 to 0.08 eV (2 to 60%)."}, {"for": ["Cu, with W (in place of Cu) and N (between the sites)", "Mo, with W (in place of Mo) and N (between the sites)", "Ru, with W (in place of Ru) and N (between the sites)"], "about": "Plane-wave PAW DFT in VASP 6.6.1, at 0 K and with no zero-point energy, in one periodic supercell of the ideal crystal. The learned potential PET-MAD proposed starts, and r²SCAN relaxed them. PBEsol and RPBE are single points on those structures, scaled to each one's own volume, and might themselves prefer others. All three share r²SCAN's corrections for a denser k-mesh and for elastic images. Against five measured pairs of substitutional metals in Cu and Ag, r²SCAN's mean error is 0.03 eV (29%), and it missed our mark on their differences, so close members may be out of order. It binds six measured pairs with interstitial guests in Nb and Ta 8 to 80% too weakly, which met our mark for two interstitials, and missed it for an interstitial with a substitutional guest. Compounds haven't been checked. In three tests in Al and Cu, a larger cell moved r²SCAN's values by 0.001 to 0.08 eV (2 to 60%)."}], "members": [{"member": "Al, with W (in place of Al) and N (between the sites)", "note": "r²SCAN's are 2.08 Å apart. Its own record lists doubts.", "r²SCAN": -0.813, "PBEsol": -0.692, "RPBE": -0.701}, {"member": "Cu, with W (in place of Cu) and N (between the sites)", "note": "r²SCAN's are 1.86 Å apart.", "r²SCAN": 1.356, "PBEsol": 1.316, "RPBE": 1.413}, {"member": "Mo, with W (in place of Mo) and N (between the sites)", "note": "r²SCAN's are 1.94 Å apart.", "r²SCAN": -0.106, "PBEsol": -0.128, "RPBE": -0.109}, {"member": "Ru, with W (in place of Ru) and N (between the sites)", "note": "r²SCAN's are 2.02 Å apart. Its own record lists doubts.", "r²SCAN": 0.338, "PBEsol": 0.326, "RPBE": 0.309}], "agreement": {"margin": 0.02, "all methods": {"on_each_member's_sign": {"agree": 4, "disagree": 0}, "on_each_pair's_order": {"agree": 6, "disagree": 0}}, "PBEsol against r²SCAN": {"on_each_member's_sign": {"agree": 4, "disagree": 0}, "on_each_pair's_order": {"agree": 6, "disagree": 0}, "mean_difference": 0.0117, "mean_absolute_difference_as_percent_of_the_mean_size": 7.5, "mean_absolute_difference_in_changes_between_members_as_percent_of_their_mean_size": 7.1}, "RPBE against r²SCAN": {"on_each_member's_sign": {"agree": 4, "disagree": 0}, "on_each_pair's_order": {"agree": 6, "disagree": 0}, "mean_difference": 0.0342, "mean_absolute_difference_as_percent_of_the_mean_size": 7.7, "mean_absolute_difference_in_changes_between_members_as_percent_of_their_mean_size": 6.9}}}]}